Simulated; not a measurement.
{"formula": "BaPdPuSe3", "space_group": "Cmcm", "property": "band gap", "method": {"name": "HSE06, without phonons or spin–orbit coupling", "program": "dft", "known_error": "In our tests HSE06 left no gap in two magnets that are measured to have one of about 1 eV or more."}, "notes": ["The calculation keeps the crystal's symmetry, so it could miss a gap that needs orbitals or charges to order, or atoms to pair.", "Spin–orbit coupling, which is left out, can open a gap in a partly filled 4d or 5d shell.", "The remaining notes are on the crystal's structure and ground state.", "A partly filled 5f shell has several states in r²SCAN, and a calculation can end in one that is up to 0.1 eV per atom above the lowest, with another gap and another ranking of the magnetic orders. In our tests, r²SCAN's volumes for metals with moments on plutonium ran from 6% too small to 10% too large.", "The ground state's moments on plutonium are the spins alone, without the orbital moments that spin–orbit coupling brings. The real moments on plutonium, and their order, may be quite different, and in many such metals they vanish.", "DFT can miss strong correlation in the 5f bands of plutonium, so the real states at the Fermi level may be quite different.", "r²SCAN+rVV10 can give a metal moments that are too large, or that the real one lacks, and can choose the wrong order."], "values": {"band_gap_eV": 0.0}, "structure": {"cell": {"a": 4.234, "b": 13.867, "c": 10.556}, "sites": [["Ba", "4c", 0, 0.2515, 0.25], ["Pd", "4c", 0, 0.5319, 0.25], ["Pu", "4a", 0, 0, 0], ["Se", "4c", 0, 0.9274, 0.25], ["Se", "8f", 0, 0.3636, 0.5515]], "relaxed_in": "r²SCAN+rVV10", "starting_structure": "a calculated one from the Open Quantum Materials Database"}, "ground_state": {"method": "r²SCAN+rVV10", "program": "dft", "energy_above_hull_meV_per_atom": 0, "band_gap_eV": 0.0, "band_gap_with_spin_orbit_eV": 0.0, "magnetic_order": "antiferromagnetic"}, "run_times": {"this_property": ["HSE06 single point with band energies, 2 runs (24 atoms, 24 k-points, bands at 5 k-points, spin-polarised): 29 to 44 min each on 32 vCPUs.", "PBEsol+U single point, 3 runs (24 atoms, 6 k-points, spin-polarised): 30 to 46 s each on 4 vCPUs (AMD EPYC), summing to 1.8 min.", "PBEsol+U search for the lowest filling of the orbitals (24 atoms, 6 k-points, spin-polarised, light settings): 23 min on 4 vCPUs (Intel Xeon).", "Together these used 41 vCPU-hours."]}}